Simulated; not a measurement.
{"formula": "Rb3NaZn2F8", "space_group": "P-3m1", "property": "Bader charges", "method": {"name": "r²SCAN, with Bader's analysis of the density", "program": "our DFT code", "known_error": "In our tests on over 100 crystals, our DFT code's and VASP's mean charges of an element differed by 0.01 e in the median, and by about 0.3 e at most, in perchlorates, where our DFT code's match a calculation with all the electrons."}, "notes": ["A Bader charge is not an oxidation state: in a salt it's usually smaller, and in an alloy it also counts how the atoms share the space.", "Our own script averages the atoms' charges, and gives any maximum of the density on a bond between two like atoms of a non-metal or metalloid to those atoms.", "The remaining notes are on the crystal's structure and ground state.", "The gap of a halide in r²SCAN is typically 25 to 35% too narrow, by our tests."], "structure": {"cell": {"a": 5.986, "c": 7.81}, "sites": [["Rb", "1a", 0, 0, 0], ["Rb", "2d", "1/3", "2/3", 0.3649], ["Na", "1b", 0, 0, 0.5], ["Zn", "2d", "1/3", "2/3", 0.7925], ["F", "2d", "1/3", "2/3", 0.029], ["F", "6i", 0.1689, 0.8311, 0.6824]], "relaxed_in": "r²SCAN", "starting_structure": "a calculated one from the Alexandria database"}, "values": {"mean_charges_e": {"Rb": 0.91, "Na": 0.9, "Zn": 1.43, "F": -0.81}, "mean_basin_volumes_Å3": {"Rb": 25.5, "Na": 7.7, "Zn": 11.3, "F": 17.0}}, "ground_state": {"method": "r²SCAN", "program": "our DFT code", "energy_above_hull_meV_per_atom": 61, "magnetic_order": "none"}, "run_times": {"this_property": ["Our DFT code, r²SCAN single point with Bader charges (14 atoms, 240 k-points): 25 s on 4 vCPUs (Intel Xeon)."]}}